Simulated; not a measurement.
{"formula": "TiVMoMn", "space_group": "F-43m", "property": "relaxed structure and formation energy", "method": {"name": "r²SCAN", "program": "dft", "known_error": "On magnetic metals in our tests, it missed measured formation enthalpies by 0.08 eV per atom and volumes by 2% on average. Its competing phases and elements may have used any of our builds. Put on one zero, their energies agreed within 0.13 meV per atom in nine of ten, but about one magnetic run in fifty ended in another state."}, "notes": ["A learned potential took the relaxation's first steps, and DFT finished it. No distortion of lower symmetry was looked for, except any that an order of spins or orbitals brings, so the crystal may be unstable against one.", "The hull is built from a list of measured and predicted phases of these elements, in the same method. Most of those were relaxed by a learned potential and then loosely by DFT, which in a few left the potential's cell as it was.", "In our tests the cohesive energies of 22 transition metals missed by 0.4 eV per atom on average, and a compound carries its elements' errors in proportion.", "The states at the Fermi level are averaged over about 0.1 eV.", "Our list of phases has no other structure of this formula, so none was compared.", "r²SCAN can give a metal moments that are too large, or that the real one lacks, and can choose the wrong order."], "values": {"formation_energy_eV_per_atom": -0.101, "energy_above_hull_meV_per_atom": 70, "cohesive_energy_eV_per_atom": 4.65, "band_gap_eV": 0.0, "states_at_fermi_level_per_eV_per_atom": 0.94, "unenhanced_sommerfeld_coefficient_mJ_per_K2_per_mol_of_atoms": 2.21, "density_g_per_cm3": 7.19, "volume_Å3_per_atom": 14.43, "magnetic_order": "ferrimagnetic", "kind_of_order_is_decided_in_this_method": true, "net_moment_μB_per_formula_unit": 1.47, "dimensions_of_bonding": 3, "is_polar": false, "nearest_neighbours_Å": {"Ti–Mn": 2.66, "Ti–Mo": 2.66, "V–Mo": 2.66}, "neighbours": {"Ti": "4 Mo at 2.66 Å, 4 Mn at 2.66 Å and 6 V at 3.07 Å", "V": "4 Mo at 2.66 Å, 4 Mn at 2.66 Å and 6 Ti at 3.07 Å", "Mo": "4 V at 2.66 Å, 4 Ti at 2.66 Å and 6 Mn at 3.07 Å", "Mn": "4 Ti at 2.66 Å, 4 V at 2.66 Å and 6 Mo at 3.07 Å"}, "lowest_mixture_of_other_formulas": [{"formula": "VMn", "space_group": "Pm-3m", "share_of_atoms": 0.5, "formation_energy_eV_per_atom": -0.224, "structure_is_from": "the Materials Project"}, {"formula": "Ti3Mo2", "space_group": "R-3m", "share_of_atoms": 0.312, "formation_energy_eV_per_atom": -0.101, "structure_is_by_analogy": true}, {"formula": "TiMo2", "space_group": "I4/mmm", "share_of_atoms": 0.188, "formation_energy_eV_per_atom": -0.147, "structure_is_from": "OQMD"}], "energy_above_that_mixture_meV_per_atom": 70}, "structure": {"cell": {"a": 6.134}, "sites": [["Ti", "4a", 0, 0, 0], ["V", "4b", 0.5, 0.5, 0.5], ["Mo", "4c", 0.25, 0.25, 0.25], ["Mn", "4d", 0.75, 0.75, 0.75]], "relaxed_in": "r²SCAN", "before_relaxation": {"source": "a calculated one from the Alexandria database", "space_group": "F-43m", "cell": {"a": 6.055}, "sites": [["Ti", "4a", 0, 0, 0], ["V", "4b", 0.5, 0.5, 0.5], ["Mo", "4c", 0.25, 0.25, 0.25], ["Mn", "4d", 0.75, 0.75, 0.75]]}}, "notes_on_the_results": {"notes": ["The formation energy is relative to ω-Ti (lower in r²SCAN than its usual form), bcc V, bcc Mo and antiferromagnetic δ-Mn (lower in r²SCAN than its usual form)."]}, "run_times": {"relaxation_and_ground_state": ["The learned potential PET-OMat, first guess at the structure, which DFT may not use (4 atoms): 10 s on 4 vCPUs (Intel Xeon).", "r²SCAN single point (4 atoms, 6×6×6 k-mesh, spin-polarised): 12 s on 4 vCPUs (Intel Xeon).", "r²SCAN relaxation (4 atoms, 9×9×9 k-mesh, spin-polarised, 5 steps): 23 s on 4 vCPUs (Intel Xeon).", "r²SCAN relaxation, 2 runs (spin-polarised): 12 s (4 atoms, 15×15×15 k-mesh, 5 steps) and 12 s (8 atoms, 392 k-points, 8 steps) on 16 vCPUs (Intel Xeon).", "r²SCAN single point, 9 runs (light settings): from 5 s (4 atoms, 8×8×8 k-mesh) to 72 s (16 atoms, 128 k-points, spin-polarised) on 4 vCPUs (Intel Xeon), summing to 3.3 min.", "r²SCAN single point (8 atoms, 864 k-points, spin-polarised): 20 s on 16 vCPUs (Intel Xeon).", "r²SCAN single point with band energies (4 atoms, 15×15×15 k-mesh, bands at 132 k-points, spin-polarised): 36 s on 4 vCPUs (Intel Xeon).", "Together these used 30 vCPU-minutes."]}}